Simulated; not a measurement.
{"formula": "Sc2Mg2Ti", "space_group": "I4/mmm", "property": "magnetic ground state among collinear orders", "method": {"name": "r²SCAN", "program": "dft", "known_error": "On metals with no moment on V to Ni or in an f shell in our tests, it told rightly whether a magnet has a net moment or is an antiferromagnet in 4 of 7, gave moments to 7 of 18 that have no magnetic order, and made weak magnets' moments several times too large. Its competing phases and elements may have used any of our builds. Put on one zero, their energies agreed within 0.13 meV per atom in nine of ten, but about one magnetic run in fifty ended in another state."}, "notes": ["The moments are spins alone, and a site's is that within a sphere whose radius is about 0.4 of its atom's shortest bond."], "caution": "Some of these results are doubtful; see the notes after them.", "values": {"magnetic_order": "antiferromagnetic", "kind_of_order_is_decided_in_this_method": true, "net_moment_μB_per_formula_unit": 0.0, "site_moments_μB": {"Ti": [1.1, -1.1]}, "list_of_orders": [{"order": "the ground state's order (spins opposed in all of the Ti–Ti pairs at 3.20 Å)", "energy_meV_per_magnetic_atom": -99}, {"order": "spins opposed in half of the Ti–Ti pairs at 3.20 Å (0.5 μB on Ti)", "energy_meV_per_magnetic_atom": -15.7}, {"order": "no moments", "energy_meV_per_magnetic_atom": 0}]}, "structure": {"cell": {"a": 3.224, "c": 21.493}, "sites": [["Sc", "4e", 0, 0, 0.407], ["Mg", "4e", 0, 0, 0.2008], ["Ti", "2a", 0, 0, 0]], "relaxed_in": "r²SCAN", "starting_structure": "a calculated one from the Alexandria database"}, "ground_state": {"method": "r²SCAN", "program": "dft", "energy_above_hull_meV_per_atom": 14}, "notes_on_the_results": {"notes": ["By their coarse meshes of k-points, the list's energies can be several meV off.", "Spins are opposed in all of the Ti–Ti pairs at 3.22 Å and in none at 4.56 Å. The spins form alternating (110) layers, 2.3 Å apart. Only some starts reach its moments, and DFT often gives such a metal moments that the real one lacks, so this one's may not be real.", "This is the lowest state found from seven collinear starts. The list's distances and energies, per Ti, are from rougher runs with fewer k-points, on the structure relaxed from parallel spins. With the two compared states relaxed and with the full k-points, this state lies 107 meV per Ti below the state without moments."]}}